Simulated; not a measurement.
{"formula": "K3B6O10Br", "space_group": "R3m", "property": "spin–orbit splittings at the band edges", "method": {"name": "r²SCAN with spin–orbit coupling", "program": "dft", "known_error": "In our tests on 11 semiconductors with no atom heavier than tellurium, r²SCAN's split-off energies were typically 5% under the measured ones (in Carrier and Wei, arXiv:cond-mat/0403409), while its gaps are usually too narrow, and its spin splittings have had only one test against measurement (Sakano et al., arXiv:1205.3005)."}, "notes": ["The bands, and so the gap, were made self-consistent with spin–orbit coupling, with no atom moved.", "Coordinates of k are in the reciprocal axes of the conventional cell.", "The remaining notes are on the crystal's structure and ground state.", "The gap in r²SCAN is typically 20 to 30% too narrow, by our tests."], "caution": "Some of these results are doubtful; see the notes after them.", "values": {"r²SCAN_gap_without_the_coupling_eV": 5.93, "r²SCAN_gap_with_the_coupling_eV": 5.81, "valence_top_at": "near k = (0.08, 0.08, 0)", "conduction_bottom_at": "Γ", "valence_spin_splitting_meV": 20, "valence_spin_splitting_coefficient_α_eV_Å": 0.12, "conduction_spin_splitting_meV": 0, "conduction_spin_splitting_coefficient_α_eV_Å": "under 0.05"}, "structure": {"cell": {"a": 10.114, "c": 8.859}, "sites": [["K", "9b", 0.1527, 0.8473, 0], ["B", "9b", 0.1501, 0.8499, 0.5538], ["B", "9b", 0.2461, 0.7539, 0.3359], ["O", "3a", 0, 0, 0.6624], ["O", "9b", 0.2222, 0.7778, 0.4928], ["O", "18c", 0.1002, 0.4328, 0.2572], ["Br", "3a", 0, 0, 0.2205]], "relaxed_in": "r²SCAN", "starting_structure": "a measured one from the Crystallography Open Database"}, "ground_state": {"method": "r²SCAN", "program": "dft", "energy_above_hull_meV_per_atom": 0, "magnetic_order": "none"}, "notes_on_the_results": {"notes": ["Without the coupling, the valence edge at Γ has three levels within 76 meV. With it, the second pair of levels there lies 55 meV lower than the first, and the third 462 meV lower. The closest fit to one threefold level has a split-off energy of 431 meV. That doesn't count as a value, since without the coupling another level lies only 275 meV beyond them, and may be among those pairs.", "Without the coupling, the conduction edge isn't a threefold level that lies clear of the other bands, so it gets no split-off energy.", "Spins at the valence edge: the band's two branches lie 20 meV apart. The edge lies 0.103 Å⁻¹ from Γ, where time reversal makes them meet, and 5.1 meV higher than the band there. Near Γ they part by 2αk, with a linear coefficient α of 0.12 eV Å across [0 0 1] and next to nothing along it. The spins circle round the point at right angles to k, in Rashba's pattern. Their component along any one axis makes up at most 50% of their squared length, with each direction of k weighted by its splitting squared. Rashba's pattern makes up 100% of the spins' squared length, with the same weights.", "Spins at the conduction edge: the band's two branches lie within 1 meV of each other. Near Γ they have no splitting that is linear in k, or one with a coefficient under 0.05 eV Å."]}, "run_times": {"this_property": ["r²SCAN+SOC single point with band energies (20 atoms, 54 k-points, with a search for the band edges over many further k-points): 35 s on 16 vCPUs (AMD EPYC)."]}}